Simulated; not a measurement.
{"formula": "Hg3AsS4Cl", "space_group": "P6_3mc", "property": "relaxed structure and ground state", "method": {"name": "PBE", "program": "VASP 6.6.1", "in_general": "The crystal is relaxed with density functional theory in VASP, a plane-wave PAW code, using PBE, a GGA functional, with spin. DFT starts from a learned potential's guess (PET-MAD or PET-OMat) where that lies near the starting structure, and from the starting structure too where the guess goes far. A few collinear magnetic orders are tried wherever a moment survives, and the relaxation keeps the starting symmetry unless such an order lowers it. All this is at 0 K, for perfectly ordered crystals, without zero-point energy, spin–orbit coupling, a Hubbard U or long-range dispersion forces. VASP gives the energies, forces and stresses, and our own optimiser moves the atoms and the cell, with the stress corrected for the finite cutoff."}, "structure": {"cell": {"a": 7.557, "c": 10.001}, "sites": [["Hg", "6c", 0.4982, 0.5018, 0], ["As", "2a", 0, 0, 0.007], ["S", "2b", "1/3", "2/3", 0.1231], ["S", "6c", 0.1497, 0.8503, 0.3863], ["Cl", "2b", "1/3", "2/3", 0.6899]], "relaxed_in": "PBE", "starting_structure": "a measured one from the Crystallography Open Database", "before_relaxation": {"space_group": "P6_3mc", "cell": {"a": 7.431, "c": 9.003}, "sites": [["Hg", "6c", 0.4959, 0.5041, 0], ["As", "2a", 0, 0, 0.0227], ["S", "2b", "1/3", "2/3", 0.1387], ["S", "6c", 0.1486, 0.8514, 0.3859], ["Cl", "2b", "1/3", "2/3", 0.7193]]}}, "values": {"volume_Å3_per_atom": 27.48, "density_g_per_cm3": 5.64, "formation_energy_eV_per_atom": -0.245, "band_gap_eV": 1.6, "least_direct_gap_eV": 1.79, "magnetic_order": "none"}, "measured": ["Measured at an unlisted temperature: a = 7.431 Å and c = 9.003 Å (Inorganic Chemistry, 2000; COD 4321633). The relaxed volume is 14.9% larger. In the measured cell, the relaxed fractional coordinates put every atom within 0.21 Å of its measured place."], "notes_on_the_results": {"notes": ["Relaxed Hg₃AsS₄Cl: space group P6_3mc, 18 atoms in the primitive cell, 27.48 Å³ per atom, 5.64 g/cm³", "Neighbours: Hg has 3 S (1 at 2.48 and 2 at 2.57 Å) and 1 Cl at 2.91 Å [HgS₃Cl, with angles of 90, 108, 110 and 124°]. As has 3 S at 2.30 Å [AsS₃ trigonal pyramid]. S1 has 3 Hg at 2.48 Å. S2 has 1 As at 2.30 Å and 2 Hg at 2.57 Å. Cl has 3 Hg at 2.91 Å. The shortest Hg–Hg distance is 3.74 Å.", "The strongest bonds, judged by their lengths, form layers, and the shortest contact between those is S–S at 3.56 Å.", "Formation energy: −0.245 eV per atom, from simple cubic Hg (space group Pm-3m, not its usual form), grey As (space group R-3m), orthorhombic S₈ (space group Fddd) and Cl₂ molecules.", "Magnetism: no moments survive from a start with parallel spins.", "Band gap (PBE): 1.60 eV, indirect, from K to Γ. The least direct gap is 1.79 eV, at Γ."]}, "run_times": {"this_calculation": ["The learned potential PET-MAD, first guess at the structure, which DFT may not use (18 atoms): 10 s on 4 vCPUs (AMD EPYC).", "VASP, PBE single point (18 atoms, 18 k-points, spin-polarised, light settings): 69 s on 32 vCPUs (AMD EPYC).", "The learned potential PET-OMat, finite-difference Hessian to precondition DFT's relaxation, 3 runs (18 atoms): 8 to 14 s each on 4 vCPUs (AMD EPYC), summing to 32 s.", "VASP, PBE relaxation, 3 runs (18 atoms): from 2.2 min (18 k-points, 3 steps) to 5.1 min (18 k-points, 8 steps) on 32 vCPUs (AMD EPYC), summing to 11 min.", "VASP, PBE single point with band energies (18 atoms, 3×3×3 k-mesh, bands at 28 k-points): 2.6 min on 32 vCPUs (AMD EPYC).", "Together these used 7.8 vCPU-hours."]}}